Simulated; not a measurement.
{"formula": "SrGa3", "space_group": "P6_3/mmc", "property": "electric field gradients and quadrupole couplings", "method": {"name": "r²SCAN", "program": "dft", "known_error": "In our tests on 74 crystals, 83 quadrupole couplings of various elements lay typically 10% from the measured ones, and within 25% four times in five, though small ones can be far off."}, "notes": ["The gradients are for atoms at rest. Vzz is the tensor's principal value of largest size. A coupling is the size of eQVzz/h, for the isotope's tabulated quadrupole moment Q (Stone, IAEA, INDC(NDS)-0833, 2021)."], "caution": "Some of these results are doubtful; see the notes after them.", "structure": {"cell": {"a": 6.967, "c": 4.423}, "sites": [["Sr", "2c", "1/3", "2/3", 0.25], ["Ga", "6h", 0.866, 0.732, 0.25]], "relaxed_in": "r²SCAN", "starting_structure": "a calculated one from the Alexandria database"}, "values": {"sites": {"Sr": {"Vzz_1e21_V_per_m2": -2.06, "asymmetry": 0.0, "isotope": "87Sr", "quadrupole_coupling_size_MHz": 15.2, "highest_NQR_line_MHz": 2.53}, "Ga": {"Vzz_1e21_V_per_m2": 0.6, "asymmetry": 0.23, "Vzz_axis": "at right angles to c", "isotope": "69Ga", "quadrupole_coupling_size_MHz": 2.48, "highest_NQR_line_MHz": 1.25}}}, "ground_state": {"method": "r²SCAN", "program": "dft", "energy_above_hull_meV_per_atom": 121, "magnetic_order": "none"}, "notes_on_the_results": {"notes": ["At Ga, a coarser mesh of k-points changes the gradient by 15%.", "By Löwdin's projections, Ga's p orbital along the axis of Vzz holds 0.66 electrons, and the two across it 0.66 each on average. These counts move charge from anions to cations, so they compare only between sites with like neighbours, and to about 0.03 electron. In our tests an imbalance of under 0.2 electron followed the gradient poorly.", "At Sr, a coarser mesh of k-points may change the gradient by up to a quarter, or by 0.04 × 10²¹ V/m² where it is small."]}, "run_times": {"this_property": ["r²SCAN single point with electric field gradients (8 atoms, 2,736 k-points): 8 s on 16 vCPUs (AMD EPYC).", "r²SCAN single point with electric field gradients (8 atoms, 1,215 k-points): 17 s on 4 vCPUs (AMD EPYC).", "r²SCAN single point (8 atoms, 539 k-points): 15 s on 4 vCPUs (AMD EPYC).", "Together these used 4.3 vCPU-minutes."]}}